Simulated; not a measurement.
{"formula": "CaFe2Ge2", "space_group": "C2/m", "property": "electric field gradients and quadrupole couplings", "method": {"name": "r²SCAN", "program": "dft", "known_error": "In our tests on 74 crystals, none a known magnet or with a U, 83 quadrupole couplings lay typically 10% from the measured ones, but small ones can be far off, and in four salts with nearly degenerate d orbitals Fe's Mössbauer splittings were mostly 1.6 to 3 times too large."}, "notes": ["The gradients are for atoms at rest. Vzz is the tensor's principal value of largest size. A coupling is the size of eQVzz/h, for the isotope's tabulated quadrupole moment Q (Stone, IAEA, INDC(NDS)-0833, 2021).", "The gradients are those of the magnetic state, whose order, uneven filling of the orbitals or slight distortion can give a site a gradient or an asymmetry that the structure's symmetry forbids. Where it makes a site's atoms differ, the largest is given. An NQR line leaves out the hyperfine field of that order, which would split it.", "The remaining notes are on the crystal's structure and ground state.", "r²SCAN puts the magnetic metals Cr, Fe and Co too low in energy beside many of their compounds, so one that has been made can seem unstable, most of all where that element is among its competing phases.", "A non-collinear magnetic order, of which none was calculated, may be lower.", "r²SCAN can give a metal moments that are too large, or that the real one lacks, and can choose the wrong order."], "caution": "Some of these results are doubtful; see the notes after them.", "values": {"sites": {"Ca": {"Vzz_1e21_V_per_m2": -0.96, "asymmetry": 0.19, "Vzz_axis": "at 72° to its shortest bond (to Ge)", "isotope": "43Ca", "quadrupole_coupling_size_MHz": 0.946, "highest_NQR_line_MHz": 0.202}, "Fe": {"Vzz_1e21_V_per_m2": -1.01, "asymmetry": 0.32}, "Ge": {"Vzz_1e21_V_per_m2": 7.23, "asymmetry": 0.01, "isotope": "73Ge", "quadrupole_coupling_size_MHz": 34.3, "highest_NQR_line_MHz": 5.71}}}, "structure": {"cell": {"a": 11.473, "b": 3.95, "c": 3.989, "beta": 108.41}, "sites": [["Ca", "2a", 0, 0, 0], ["Fe", "4i", 0.2499, 0, 0.7776], ["Ge", "4i", 0.3804, 0, 0.3991]], "relaxed_in": "r²SCAN", "starting_structure": "a calculated one from the Open Quantum Materials Database"}, "ground_state": {"method": "r²SCAN", "program": "dft", "energy_above_hull_meV_per_atom": 48, "magnetic_order": "antiferromagnetic"}, "notes_on_the_results": {"notes": ["At Fe and Ge, a coarser mesh of k-points may change the gradient by up to a quarter, or by 0.04 × 10²¹ V/m² where it is small.", "The remaining notes are on the crystal's structure and ground state.", "The crystal's relaxation began in space group I4/mmm with 5 atoms in the primitive cell, and didn't keep that symmetry.", "Against the structure on which the magnetic orders were first compared, the lowest one's relaxation strains the crystal by up to 2.3% and shifts atoms by up to 0.11 Å."]}, "run_times": {"this_property": ["r²SCAN single point with electric field gradients, 2 runs (10 atoms, spin-polarised): 1.9 min (1,152 k-points) and 3.8 min (2,646 k-points) on 16 vCPUs (Intel Xeon)."]}}